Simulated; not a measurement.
{"formula": "Zr3CN2", "space_group": "P-3m1", "property": "surface energy and work function", "of": {"face": "(0 0 0 1)", "terminations": ["N, with Zr at 1.29 Å beneath it as cut", "Zr, with C at 1.32 Å beneath it as cut"]}, "method": {"name": "r²SCAN on a slab", "program": "dft", "known_error": "In our r²SCAN tests, work functions were 0.2 eV too low on average and up to 0.7 (37 faces of 16 crystals), and five elements' mean surface energies within 21% of measurement; compounds' are untested."}, "notes": ["The surface stress is rough: in our test on one face of a metal, it went from 0.8 to 1.9 N/m with the mesh and the thickness.", "The cut breaks 32.3 Zr–N (2.35 Å) and 32.3 Zr–Zr (3.29 Å) bonds per nm², for the two new faces together.", "The slab's two sides differ, so its energy and stress are their means, and any pair of numbers is in the order of the terminations.", "The slab is bare and stoichiometric. A learned potential (PET-OMat) chose its cut and starting positions, from which r²SCAN relaxed it, with its middle held. A reconstruction may have been missed, and no other thickness was tried."], "caution": "The crystal's structure or ground state is in some doubt; see the notes after the results.", "values": {"mean_surface_energy_J_per_m2": 2.78, "work_function_eV": [6.37, 4.43], "mean_tensile_surface_stress_averaged_over_directions_N_per_m": -2.8, "outer_atoms_move_out_from_slab_middle_A": [{"N": -0.31}, {"Zr": -0.09}]}, "structure": {"cell": {"a": 3.274, "c": 8.022}, "sites": [["Zr", "1a", 0, 0, 0], ["Zr", "2d", "1/3", "2/3", 0.3354], ["C", "1b", 0, 0, 0.5], ["N", "2d", "1/3", "2/3", 0.8393]], "relaxed_in": "r²SCAN", "starting_structure": "a calculated one, made by putting other elements into a structure from the Materials Project or the Crystallography Open Database and relaxing it with the learned potential PET-OMat", "slab": {"atoms": 12, "thickness_A": 16.0, "surface_cell": {"a": 3.27, "b": 3.27, "gamma": 120.0}}}, "ground_state": {"method": "r²SCAN", "program": "dft", "energy_above_hull_meV_per_atom": 14, "magnetic_order": "none"}, "notes_on_the_results": {"notes": ["Another cut of this face gives 3.01 J/m².", "The remaining notes are on the crystal's structure and ground state.", "The crystal lies 14 meV per atom above another structure of this formula, one from Alexandria in space group Immm."]}, "run_times": {"this_property": ["The learned potential PET-OMat, first guess at the structure, which DFT may not use (6 atoms): 6 s on 4 vCPUs (Intel Xeon).", "The learned potential PET-OMat, screening and relaxations of candidate slabs, 3 runs (at most 112 atoms): from 21 s (1 face) to 2.0 min (14 faces) on 16 vCPUs, summing to 3.1 min.", "r²SCAN relaxation in a fixed cell (30 atoms, 44 k-points, cell with vacuum, 6 steps): 2.4 min on 4 vCPUs (Intel Xeon Platinum 8488C).", "r²SCAN relaxation in a fixed cell, 5 runs (cell with vacuum): from 9 s (12 atoms, 121 k-points, 5 steps) to 3.0 min (60 atoms, 30 k-points, 7 steps) on 16 vCPUs (AMD EPYC), summing to 6.6 min.", "r²SCAN single point, 5 runs: from 13 s (6 atoms, 2,601 k-points) to 62 s (6 atoms, 2,856 k-points) on 4 vCPUs, summing to 3.6 min.", "r²SCAN single point, 6 runs: from 22 s (12 atoms, 1,530 k-points) to 94 s (60 atoms, 63 k-points, cell with vacuum) on 16 vCPUs (AMD EPYC), summing to 5.4 min.", "Together these used 4.4 vCPU-hours.", "These runs were for 6 cuts of its faces together."]}}